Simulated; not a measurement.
{"formula": "AgCoSe2", "space_group": "R-3m", "property": "refractive index and optical absorption", "method": {"name": "r²SCAN by independent particles, moved to HSE06's gap, without excitons, local fields, phonons or spin–orbit coupling", "program": "dft"}, "notes": ["The onsets share the error of HSE06's gap. In our tests on eight compounds of Cr, Fe, Co or Ni without moments, HSE06's gap was always wider than the measured one, by 0.5 to 2.3 eV, about as much as it lay above plain r²SCAN's.", "Coordinates of k are in the reciprocal axes of the conventional cell.", "The remaining notes are on the crystal's structure and ground state.", "r²SCAN puts Cu's and Ag's filled d levels too high, so such a compound's gap is typically 0.6 to 1.1 eV too narrow, and can close."], "caution": "Some of these results are doubtful; see the notes after them.", "values": {"refractive_index_at_long_wavelengths": 3.33, "electronic_permittivity": 11.1, "refractive_index_at_589_nm": 4.57, "refractive_index_at_589_nm_by_polarisation": {"across c": 4.48, "along c": 4.74}, "birefringence_at_long_wavelengths": 0.032, "birefringence_at_589_nm": 0.259, "abbe_number": null, "onset_of_direct_absorption_at_1_per_μm_eV": 2.0, "onset_above_band_gap_eV": 1.44, "onset_of_direct_absorption_at_10_per_μm_eV": 2.11, "direct_absorption_at_589_nm_per_μm": 9.5, "efficiency_of_an_ideal_solar_cell_0.5_μm_thick_by_direct_absorption_percent": 3.5}, "structure": {"cell": {"a": 3.53, "c": 22.306}, "sites": [["Ag", "3a", 0, 0, 0], ["Co", "3b", 0, 0, 0.5], ["Se", "6c", 0, 0, 0.1121]], "relaxed_in": "r²SCAN", "starting_structure": "a calculated one from the Alexandria database"}, "ground_state": {"method": "r²SCAN", "program": "dft", "energy_above_hull_meV_per_atom": 16, "magnetic_order": "none"}, "notes_on_the_results": {"notes": ["The shift to HSE06's gap, of 1.05 eV, is probably set by d or f levels. It would then be false for the other transitions, and this spectrum far from the real one.", "Every transition is moved up by 1.05 eV, which makes the least direct gap 2.00 eV, as in HSE06. The band gap in HSE06 is 0.56 eV, and without phonons nothing is absorbed between the two.", "The transition across r²SCAN's least direct gap, at a point near k = (0, 0.28, 0.89), is weak: its Kane energy 2|p|²/m is 0.41 eV, as a mean over polarisations (0.61 across c and 0.00 along c). The first transition at that point whose mean Kane energy is 1 eV or more lies 1.12 eV higher.", "The polarisations' onsets lie close together: their spread, from where one reaches 1 per μm to where all do, is 0.01 eV.", "Up to 9 eV, the mean ε₂, smoothed by 0.1 eV, has peaks of 18 at 3.2 eV and 13 at 4.8 eV.", "Light of 589 nm lies above the direct gap, so the index there is the real part of a complex one, which we haven't tested and which can change fast with the wavelength. The mean index rises by 0.1022 from 656 to 486 nm, for an Abbe number of 34.9, which doesn't count, since the crystal absorbs at or near those wavelengths.", "Sunlight (AM1.5G) offers 64.1 mA/cm² above the band gap of 0.56 eV, of which a film 500 nm thick on a mirror, with no reflection at its front, absorbs 14.5 by direct transitions. With only the radiative loss of a perfect absorber with that gap, a film's efficiency would be 3.5%. With so indirect a gap a real film also absorbs with a phonon's help, as silicon does, and could be far more efficient. That is as uncertain as the absorption near the edge.", "The shift exceeds the gap that it corrects, so the strength of the absorption near the edge is uncertain.", "Spin–orbit coupling, which is left out, narrows the band gap by 0.18 eV, but hardly changes the least direct one. A solar cell's efficiency could be far from this one.", "If this gap lies between the filled and the empty d levels of Co, HSE06 may overstate it, since in pyrite it sets such levels over 1 eV farther apart than GW does (Zhang and Jiang, 2021, Front. Chem. 9, 747972). The onsets would then be too high, and the index too low."], "on_the_method": {"known_error": "In our test on pyrite, in which so large a shift was set by d levels, this method put the edge of absorption over 1 eV too high."}}, "run_times": {"this_property": ["HSE06 single point with band energies (4 atoms, 256 k-points, bands at 3 k-points): 19 s on 16 vCPUs (AMD EPYC).", "HSE06 single point (4 atoms, 256 k-points): 9 s on 16 vCPUs (AMD EPYC).", "r²SCAN single point with independent-particle optics (4 atoms, 800 k-points, 56 bands, k·p interpolation between the k-points): 29 s on 4 vCPUs (AMD EPYC).", "r²SCAN single point with independent-particle optics (4 atoms, 800 k-points, 1 k-point for the optics, 12 empty bands): 14 s on 4 vCPUs (AMD EPYC).", "Together these used 10 vCPU-minutes."]}}